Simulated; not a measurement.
{"title": "First ligand exchange, on α-cristobalite SiO₂(101) with 4.9 single silanols per nm²: POCl₃ binds at O–H and loses Cl as HCl", "sort": "first ligand exchange", "process": "Steps of this sort occur in a precursor's half-cycle of atomic layer deposition. These molecules and this surface are one of many combinations that were calculated for comparison, and need not be a working process.", "equation": "O–H* + POCl₃ → O–POCl₂* + HCl", "notation": "A star marks what is bound to the surface.", "surface": "α-cristobalite SiO₂(101) with 4.9 single silanols per nm²", "molecules": ["POCl₃, phosphoryl chloride", "HCl, hydrogen chloride"], "series": [{"series": "on several surfaces: POCl₃ binds at X–H and loses Cl as HCl", "what_changes": "the surface", "here": "α-cristobalite SiO₂(101) with 4.9 single silanols per nm²"}, {"series": "on α-cristobalite SiO₂(101) with 4.9 single silanols per nm²: MOCl₃ binds at O–H and loses Cl as HCl", "what_changes": "the central atom M", "here": "P"}, {"series": "on α-cristobalite SiO₂(101) with 4.9 single silanols per nm²: POL₃ binds at O–H and loses L as HL", "what_changes": "the ligand L", "here": "Cl"}, {"series": "on α-cristobalite SiO₂(101) with 4.9 single silanols per nm²: a precursor of P binds at O–H and loses Cl as HCl", "what_changes": "the rest of the precursor", "here": "POCl₃"}], "method": {"slab": "The slab was cut from the bulk crystal, with two sheets of tetrahedra. Its lowest layers are held at the bulk's places, and their cut bonds are capped with H. Its top was annealed with the learned potential PET-MAD-S 1.6, and r²SCAN+rVV10 then chose among several forms. The cell has r²SCAN+rVV10's own lattice constants. For this record DFT relaxed all but the 40 held atoms of the slab's 112 (Si₃₂H₁₆O₆₄), in a periodic cell of 12.86 by 12.86 Å at 99° (1.63 nm²) that is 25 Å high. Any DFT that went into making the slab beforehand, as for its lattice constants, was done in our DFT code, another plane-wave PAW code.", "dft": "Plane-wave PAW DFT in VASP 6.6.1, with a cutoff of 500 eV, the Γ point alone, Gaussian smearing of 0.01 eV and a dipole correction. Each gas is one molecule in a box, at the same cutoff. The PAW datasets are VASP's Cl_h, H_GW, O_GW_new, P_h and Si, whose projectors are applied in real space on slabs. Structures were converged on r²SCAN+rVV10's own forces, to 0.03 eV/Å unless a doubt says otherwise, by our optimiser, in which a learned potential only chooses the next point. Each energy is then a single point from a fresh start, with its total moment held at a whole number. Where a closed shell on a slab had orbitals that polarise easily, or a narrow gap, a start with opposed moments was tried too, and a triplet if that won, if the gap was narrow or, in r²SCAN+rVV10, if one atom had filled and empty levels close together. A molecule with a small gap was tried at other total moments. Other methods began from r²SCAN+rVV10's moments, and on a slab kept an open shell's total. The lowest state is given, and that search can miss a lower one. The values in HSE06-D3(BJ), rev-vdW-DF2 and RPBE are such single points on r²SCAN+rVV10's structures, and not those methods' own minima or saddles. RPBE has no dispersion term, so can put a state that dispersion binds, as it does a large adsorbed molecule, far too high. Short launches in RPBE start each run, seed its spins, and print the charges of r²SCAN+rVV10's orbitals, which they then hold still. Their energies and forces, of which VASP can warn, aren't used.", "search": "Paths were searched with the potential PET-MAD (PET-MAD-S 1.6, learned from r²SCAN without spin), with D3(BJ) added. From 8 choices of reacting atoms it relaxed 224 poses with the bonds half made, tried to climb from 32 of them to saddles, and drove the bonds from 20 other starts, and found 48 paths, repeats included. The choices were of these sorts: at an OH bonded to one Si, with that group's own hydrogen; at an OH bonded to one Si, whose proton is passed on by an OH bonded to one Si. A second learned potential made 185 further searches for saddles and relaxed 200 poses of the adsorbed gas. The path that is given began as the second potential's proposal. 9 of the lowest paths were then tried in DFT. The record gives one that runs downhill from the gas if there is one, and otherwise the lowest, preferring those without side reactions. Each saddle has a negative curvature in DFT, and was followed down on both sides. A lower path, or another reaction altogether, may exist. Any barrier between the gas and the path's start wasn't searched for in DFT.", "clusters": "A value “on a cluster” is the slab's in HSE06-D3(BJ), plus the named method's less HSE06-D3(BJ)'s on H4Cl3O2PSi, which is cut from each structure around the reacting atoms, with H on its 3 cut bonds. A gas is its own cluster. Those runs are PySCF's, all-electron and scalar-relativistic (X2C), with density fitting and no counterpoise correction. The functionals are in x2c-TZVPPall with added diffuse functions, and the VV10 and rVV10 terms are evaluated on densities that were converged without them. CCSD(T) is on restricted Hartree–Fock orbitals in x2c-TZVPPall, with a frozen core, and without the empty natural orbitals that MP2 and HSE06 hardly fill. MP2 adds those orbitals and the step to x2c-QZVPPall with diffuse functions, without extrapolating. Whatever the cluster leaves out, such as most of a molecule's binding by dispersion, stays the hybrid's. As a test of the cut, the change from r²SCAN+rVV10 to HSE06-D3(BJ) in the barrier differs by 0.02 eV between cluster and slab, or 1% of that value. In six other cases, ωB97M-V's values on a cluster lay a mean 0.07 eV (6%) from its values on the whole slab in our DFT code, mostly binding more, and 0.19 eV (25%) for one adsorption.", "zero_point_terms": "They are harmonic, from the vibrations of 8 atoms at and around the reacting bonds, with all the others held. Each is for r²SCAN+rVV10's own states, and needn't suit a method whose value is between others. DFT's are from central differences of 0.03 Å, which soften the turning of an X–H, so that a free H₂'s or HF's reads up to about 200i cm⁻¹. "}, "known_errors": ["This sort of step missed our check against measurements. Against 4 measured apparent activation energies, of silanes with silica's OH and of water with Al–CH₃, with zero-point terms added, r²SCAN+rVV10 was off by 0.27 eV on average (31% of their mean size), and too low in 2. On the same structures the error was 0.26 eV (30%) in HSE06-D3(BJ), 0.28 eV (33%) in rev-vdW-DF2, 0.48 eV (56%) in RPBE. Of 5 differences over 0.3 eV between those cases, r²SCAN+rVV10 had the right sign in 3, and was off by 0.45 eV (55%) on average. One reference was measured in supercritical CO₂, and one is our slope through two measured rates. No barrier of a metal precursor, or on a nitride, was checked. As a rough test of energies, one molecule's ligand exchanges in r²SCAN+rVV10 released this share of a whole cycle's measured heat, which includes the film's condensation: 72% for Al₂O₃. These checks, and any counts of repeated searches, are from calculations in our DFT code, another code. On our DFT code's structures for 81 cases, VASP's barriers and energies differed from that code's by a mean 0.016 eV in r²SCAN+rVV10 (1.4% of their mean size), by 0.009 eV or less in HSE06-D3(BJ) and RPBE (under 1%), and by 0.031 eV in rev-vdW-DF2 (3%). In the 38 quickest of 64 cases that were repeated whole, r²SCAN+rVV10's values differed by a median 0.013 eV (1%). But three of those searches ended with another path or site, and had values up to fourfold, or 1.5 eV, apart.", "In 97 random steps of this kind, searched with one potential, a second search with twice the tries found a path more than 0.1 eV lower, or one with no barrier, in 16, where barriers averaged 0.9 eV. Three slower ones hadn't ended, and neither search can find a mechanism that wasn't among its routes.", "In our DFT code, a finer k-mesh moved barriers and reaction energies by under 0.01 eV on average (under 1%), and by 0.17 eV at most.", "Energies are electronic ones, extrapolated to no smearing, with no zero-point, thermal or entropy terms and no spin–orbit coupling. They hold for this slab and coverage, and the slab's size wasn't varied for this case."], "reacting_bonds": {"site_and_mechanism": "at an OH bonded to one Si, with that group's own hydrogen", "bonds_to_form": ["H109–Cl116", "P113–O105"], "bonds_to_break": ["O105–H109", "P113–Cl116"]}, "outcome": "One saddle was found on the path.", "values": [{"quantity": "barrier", "definition": "The energy of the saddle less that of the path's start.", "eV": {"r²SCAN+rVV10": 1.57, "CCSD(T) on a cluster": 1.74, "HSE06-D3(BJ)": 1.61, "rev-vdW-DF2": 1.5, "RPBE": 1.95, "ωB97M-V on a cluster": 1.66}, "agreement": "The slab's 3 methods with dispersion span 0.11 eV, or 7% of r²SCAN+rVV10's value.", "zero_point_term_to_add_eV": {"r²SCAN+rVV10": -0.05}}, {"quantity": "saddle's energy from the gas", "definition": "The energy of the saddle less that of the reactants apart. It's negative where the saddle lies below the gas's level.", "eV": {"r²SCAN+rVV10": 0.89, "CCSD(T) on a cluster": 1.01, "HSE06-D3(BJ)": 0.86, "rev-vdW-DF2": 0.9, "RPBE": 1.92, "ωB97M-V on a cluster": 0.92}, "agreement": "The slab's 3 methods with dispersion agree on the sign, and span 0.04 eV, or 4% of r²SCAN+rVV10's value. RPBE, without dispersion, has the same sign as r²SCAN+rVV10.", "zero_point_term_to_add_eV": {"r²SCAN+rVV10": -0.02}}, {"quantity": "reverse barrier", "definition": "The energy of the saddle less that of the path's end.", "eV": {"r²SCAN+rVV10": 2.13, "CCSD(T) on a cluster": 2.45, "HSE06-D3(BJ)": 2.21, "rev-vdW-DF2": 1.97, "RPBE": 2.2, "ωB97M-V on a cluster": 2.34}, "agreement": "The slab's 3 methods with dispersion span 0.24 eV, or 11% of r²SCAN+rVV10's value.", "zero_point_term_to_add_eV": {"r²SCAN+rVV10": 0.01}}, {"quantity": "adsorption energy", "definition": "The energy of the path's start less that of the reactants apart. It's negative where the gas binds, before it reacts. Places near the reacting sites were searched, and DFT also began from the lowest pose of a separate search over the whole face.", "eV": {"r²SCAN+rVV10": -0.68, "CCSD(T) on a cluster": -0.73, "HSE06-D3(BJ)": -0.74, "rev-vdW-DF2": -0.6, "RPBE": -0.03, "ωB97M-V on a cluster": -0.74}, "agreement": "The slab's 3 methods with dispersion agree on the sign, and span 0.14 eV, or 21% of r²SCAN+rVV10's value.", "zero_point_term_to_add_eV": {"r²SCAN+rVV10": 0.03}}, {"quantity": "reaction energy", "definition": "The energy of the products apart less that of the reactants apart. It's negative where the step releases energy. The surface after was relaxed from this path's end, and may not be in its lowest form.", "eV": {"r²SCAN+rVV10": -0.88, "CCSD(T) on a cluster": -1.1, "HSE06-D3(BJ)": -0.99, "rev-vdW-DF2": -0.74, "RPBE": -0.35, "ωB97M-V on a cluster": -1.06}, "agreement": "The slab's 3 methods with dispersion agree on the sign, and span 0.25 eV, or 28% of r²SCAN+rVV10's value. RPBE, without dispersion, has the same sign as r²SCAN+rVV10.", "zero_point_term_to_add_eV": {"r²SCAN+rVV10": -0.09}}, {"quantity": "reaction energy before anything leaves", "definition": "The energy of the path's end less that of the reactants apart.", "eV": {"r²SCAN+rVV10": -1.24, "CCSD(T) on a cluster": -1.44, "HSE06-D3(BJ)": -1.35, "rev-vdW-DF2": -1.07, "RPBE": -0.29, "ωB97M-V on a cluster": -1.42}, "agreement": "The slab's 3 methods with dispersion agree on the sign, and span 0.28 eV, or 23% of r²SCAN+rVV10's value. RPBE, without dispersion, has the same sign as r²SCAN+rVV10.", "zero_point_term_to_add_eV": {"r²SCAN+rVV10": -0.03}}, {"quantity": "desorption energy of what leaves", "definition": "The energy of the products apart less that of the path's end. It includes the surface's relaxation afterwards, and no barrier to it was searched for.", "eV": {"r²SCAN+rVV10": 0.36, "CCSD(T) on a cluster": 0.34, "HSE06-D3(BJ)": 0.36, "rev-vdW-DF2": 0.33, "RPBE": -0.06, "ωB97M-V on a cluster": 0.35}, "agreement": "The slab's 3 methods with dispersion agree on the sign, and span 0.03 eV, or 8% of r²SCAN+rVV10's value. RPBE, without dispersion, has the opposite sign to r²SCAN+rVV10.", "zero_point_term_to_add_eV": {"r²SCAN+rVV10": -0.05}}], "rate_constants": {"about": "log₁₀ of rates in s⁻¹ over one saddle at one site, by harmonic transition-state theory. Each takes its method's energies, and r²SCAN+rVV10's quantum vibrations of the atoms that the zero-point terms cover, with those under 50 cm⁻¹ raised to that. The spread is that of the methods with dispersion. It isn't the whole error, since tunnelling, other paths, anharmonic motion and the other atoms' entropy are left out. None is given where a barrier is too low for the theory, or from a molecule that the method binds by under 3kT. They haven't been checked against measurements, and aren't rates of growth or etching.", "tables": [{"of": "From the gas over the saddle. It's for a free site and an ideal gas at 1 Torr, and holds while adsorbed molecules mostly desorb again. None is given where they would mostly fill the site.", "rates": [{"celsius": 100, "log10_per_second": {"r²SCAN+rVV10": -12.2, "CCSD(T) on a cluster": -13.9, "HSE06-D3(BJ)": -12.0, "rev-vdW-DF2": -12.4, "RPBE": -26.2, "ωB97M-V on a cluster": -12.7}, "spread_in_decades": 1.9}, {"celsius": 200, "log10_per_second": {"r²SCAN+rVV10": -9.7, "CCSD(T) on a cluster": -11.0, "HSE06-D3(BJ)": -9.5, "rev-vdW-DF2": -9.8, "RPBE": -20.7, "ωB97M-V on a cluster": -10.0}, "spread_in_decades": 1.5}, {"celsius": 300, "log10_per_second": {"r²SCAN+rVV10": -8.0, "CCSD(T) on a cluster": -9.1, "HSE06-D3(BJ)": -7.8, "rev-vdW-DF2": -8.1, "RPBE": -17.1, "ωB97M-V on a cluster": -8.3}, "spread_in_decades": 1.3}, {"celsius": 400, "log10_per_second": {"r²SCAN+rVV10": -6.8, "CCSD(T) on a cluster": -7.7, "HSE06-D3(BJ)": -6.6, "rev-vdW-DF2": -6.9, "RPBE": -14.5, "ωB97M-V on a cluster": -7.0}, "spread_in_decades": 1.1}]}, {"of": "From the path's start over the saddle. The molecule can desorb instead, so this doesn't rank gases by how readily they react.", "rates": [{"celsius": 100, "log10_per_second": {"r²SCAN+rVV10": -8.8, "CCSD(T) on a cluster": -11.2, "HSE06-D3(BJ)": -9.4, "rev-vdW-DF2": -7.9, "RPBE": null, "ωB97M-V on a cluster": -10.1}, "spread_in_decades": 3.3}, {"celsius": 200, "log10_per_second": {"r²SCAN+rVV10": -4.5, "CCSD(T) on a cluster": -6.4, "HSE06-D3(BJ)": -5.0, "rev-vdW-DF2": -3.8, "RPBE": null, "ωB97M-V on a cluster": -5.6}, "spread_in_decades": 2.6}, {"celsius": 300, "log10_per_second": {"r²SCAN+rVV10": -1.7, "CCSD(T) on a cluster": -3.3, "HSE06-D3(BJ)": -2.1, "rev-vdW-DF2": -1.2, "RPBE": null, "ωB97M-V on a cluster": -2.6}, "spread_in_decades": 2.1}, {"celsius": 400, "log10_per_second": {"r²SCAN+rVV10": 0.2, "CCSD(T) on a cluster": -1.1, "HSE06-D3(BJ)": -0.1, "rev-vdW-DF2": 0.7, "RPBE": null, "ωB97M-V on a cluster": -0.5}, "spread_in_decades": 1.8}]}, {"of": "Backwards from the path's end over the saddle. The molecule can desorb instead, so this doesn't rank gases by how readily they react.", "rates": [{"celsius": 100, "log10_per_second": {"r²SCAN+rVV10": -17.3, "CCSD(T) on a cluster": -21.7, "HSE06-D3(BJ)": -18.4, "rev-vdW-DF2": -15.1, "RPBE": null, "ωB97M-V on a cluster": -20.1}, "spread_in_decades": 6.6}, {"celsius": 200, "log10_per_second": {"r²SCAN+rVV10": -11.2, "CCSD(T) on a cluster": -14.6, "HSE06-D3(BJ)": -12.1, "rev-vdW-DF2": -9.5, "RPBE": null, "ωB97M-V on a cluster": -13.4}, "spread_in_decades": 5.1}, {"celsius": 300, "log10_per_second": {"r²SCAN+rVV10": -7.2, "CCSD(T) on a cluster": -10.1, "HSE06-D3(BJ)": -8.0, "rev-vdW-DF2": -5.8, "RPBE": null, "ωB97M-V on a cluster": -9.1}, "spread_in_decades": 4.3}, {"celsius": 400, "log10_per_second": {"r²SCAN+rVV10": -4.5, "CCSD(T) on a cluster": -6.9, "HSE06-D3(BJ)": -5.1, "rev-vdW-DF2": -3.2, "RPBE": null, "ωB97M-V on a cluster": -6.0}, "spread_in_decades": 3.7}]}]}, "notes": ["A separate search over sites and conformers found no product of this equation alone that lies more than 0.05 eV below this path's.", "HSE06-D3(BJ)'s exact exchange is on VASP's coarser grid (PRECFOCK = Fast). "], "states": {"about": "All of these are r²SCAN+rVV10's, unless a key names another method. An atom's number is its place in the cell, and a bonded neighbour is any atom within about 1.3 times the sum of the covalent radii, which at a saddle can be a mere contact. Energies count from the surface before the step, with any arriving gas far away. An imaginary wavenumber is from DFT's curvature along a direction that the optimiser's model gave, so its size is roughly a lower limit. Stiff vibrations are the harmonic ones above 1300 cm⁻¹, of the atoms around the reacting bonds alone. A slab's gap and edges are those of the whole thin slab at its k-points, surface states and underside included, so they aren't the material's own. Where a molecule has no bound empty level, its LUMO is a state of its box. The dipole is the whole cell's, and is positive where its positive end is on top. Bader's charges are from VASP's smooth valence density, in basins that critic2 found, and in tests lay up to 0.23 e from those of our DFT code (about 6% of Si's, and 10% of H's). ", "in_order": [{"state": "the surface before the step", "is": "a minimum", "lengths_Å": {"O105–H109": 0.96}, "stiff_vibrations_per_cm": [3772], "bonded_neighbours_Å": {"O105": "H109 0.96, Si81 1.63", "H109": "O105 0.96"}, "bader_charges_e": {"O105": -1.47, "H109": 0.68}, "gap_eV": {"r²SCAN+rVV10": 6.71, "HSE06-D3(BJ)": 7.75}, "band_edges_from_the_vacuum_eV": {"r²SCAN+rVV10": {"highest_filled": -8.31, "lowest_empty": -1.59}, "HSE06-D3(BJ)": {"highest_filled": -9.19, "lowest_empty": -1.44}}, "dipole_e_Å": -0.1}, {"state": "the arriving gas", "is": "a molecule of POCl₃", "lengths_Å": {"P113–Cl116": 2.0}, "stiff_vibrations_per_cm": [1320], "bonded_neighbours_Å": {"P113": "O114 1.45, Cl116 2.00, Cl115 2.00, Cl117 2.00", "Cl116": "P113 2.00"}, "bader_charges_e": {"P113": 3.05, "Cl116": -0.56}, "homo_lumo_gap_eV": {"r²SCAN+rVV10": 5.54, "HSE06-D3(BJ)": 6.63}}, {"state": "the path's start", "is": "a minimum", "energy_eV": -0.68, "lengths_Å": {"H109–Cl116": 3.55, "P113–O105": 3.29, "O105–H109": 0.97, "P113–Cl116": 1.98}, "stiff_vibrations_per_cm": [3738], "bonded_neighbours_Å": {"O105": "H109 0.97, Si81 1.62", "H109": "O105 0.97", "P113": "O114 1.47, Cl115 1.98, Cl116 1.98, Cl117 2.00", "Cl116": "P113 1.98"}, "bader_charges_e": {"O105": -1.5, "H109": 0.69, "P113": 3.07, "Cl116": -0.55, "sum over the atoms from the gas": 0.04}, "gap_eV": {"r²SCAN+rVV10": 4.84, "HSE06-D3(BJ)": 6.1}, "dipole_e_Å": 0.44}, {"state": "the saddle", "is": "a saddle", "energy_eV": 0.89, "lengths_Å": {"H109–Cl116": 1.8, "P113–O105": 1.76, "O105–H109": 1.05, "P113–Cl116": 2.4}, "angles_deg": {"O105–H109–Cl116": 127, "P113–Cl116–H109": 60, "H109–O105–P113": 98, "Cl116–P113–O105": 75}, "stiff_vibrations_per_cm": [2402], "bonded_neighbours_Å": {"O105": "H109 1.05, Si81 1.75, P113 1.76", "H109": "O105 1.05", "P113": "O114 1.48, O105 1.76, Cl117 2.00, Cl115 2.08, Cl116 2.40", "Cl116": "P113 2.40"}, "bader_charges_e": {"O105": -1.5, "H109": 0.67, "P113": 3.0, "Cl116": -0.53}, "gap_eV": {"r²SCAN+rVV10": 4.09, "HSE06-D3(BJ)": 5.14}, "dipole_e_Å": -0.17}, {"state": "the path's end", "is": "a minimum", "energy_eV": -1.24, "lengths_Å": {"H109–Cl116": 1.3, "P113–O105": 1.56, "O105–H109": 3.51, "P113–Cl116": 3.87}, "stiff_vibrations_per_cm": [2589], "bonded_neighbours_Å": {"O105": "P113 1.56, Si81 1.67", "H109": "Cl116 1.30", "P113": "O114 1.47, O105 1.56, Cl117 1.98, Cl115 2.00", "Cl116": "H109 1.30"}, "bader_charges_e": {"O105": -1.56, "H109": 0.39, "P113": 3.32, "Cl116": -0.41}, "gap_eV": {"r²SCAN+rVV10": 5.56, "HSE06-D3(BJ)": 6.6}, "dipole_e_Å": -0.11}, {"state": "the surface after the step", "is": "a minimum", "lengths_Å": {"P113–O105": 1.55}, "bonded_neighbours_Å": {"O105": "P113 1.55, Si81 1.67", "P113": "O114 1.47, O105 1.55, Cl117 1.98, Cl115 1.99"}, "bader_charges_e": {"O105": -1.56, "P113": 3.32}, "gap_eV": {"r²SCAN+rVV10": 5.81, "HSE06-D3(BJ)": 7.06}, "band_edges_from_the_vacuum_eV": {"r²SCAN+rVV10": {"highest_filled": -7.92, "lowest_empty": -2.11}, "HSE06-D3(BJ)": {"highest_filled": -8.84, "lowest_empty": -1.78}}, "dipole_e_Å": 0.08}, {"state": "the leaving gas", "is": "a molecule of HCl", "lengths_Å": {"H109–Cl116": 1.28}, "stiff_vibrations_per_cm": [2973], "bonded_neighbours_Å": {"H109": "Cl116 1.28", "Cl116": "H109 1.28"}, "bader_charges_e": {"H109": 0.3, "Cl116": -0.3}, "homo_lumo_gap_eV": {"r²SCAN+rVV10": 7.8, "HSE06-D3(BJ)": 8.31}}]}, "structures": {"about": "Positions in Å of the reacting groups and the atoms that hold them, with the vacuum along +z. The slab is periodic in its plane, so two bonded atoms may be printed a cell apart. The minima and saddles are r²SCAN+rVV10's.", "the path's start": "Si81 5.07 12.25 12.75; O105 4.89 11.52 14.19; H109 4.89 10.55 14.19; P113 3.57 13.53 16.42; O114 2.51 13.09 15.52; Cl115 5.00 14.59 15.55; Cl116 4.48 12.05 17.38; Cl117 2.89 14.72 17.88", "the saddle": "Si81 5.17 12.34 12.70; O105 4.91 11.76 14.32; H109 4.63 10.76 14.50; P113 3.93 12.51 15.58; O114 2.50 12.76 15.31; Cl115 4.76 14.36 15.15; Cl116 3.53 10.15 15.79; Cl117 4.75 12.41 17.41", "the path's end": "Si81 5.15 12.36 12.74; O105 4.88 11.89 14.33; H109 3.92 8.58 14.97; P113 4.12 12.69 15.43; O114 2.66 12.74 15.29; Cl115 4.90 14.53 15.44; Cl116 2.94 9.01 15.71; Cl117 4.73 11.86 17.12"}, "run_times": ["search for the step's paths with the learned potential PET-MAD and D3(BJ) (117 atoms): 5,182 s on 16 vCPUs (AMD EPYC).", "first guesses at the step's saddles with the learned potential PET-MAD and D3(BJ) (117 atoms): 571 s on 16 vCPUs (AMD EPYC).", "searches for saddles and their ends with a learned potential, and not DFT, 3 runs (117 atoms): 30 to 673 s each on one shared H100.", "relaxations with a learned potential, and not DFT, 2 runs (115 to 117 atoms): 33 to 44 s each on one shared H100.", "checks of the proposed structures with the learned potential PET-MAD and D3(BJ), 2 runs (117 atoms): 68 to 286 s each on 8 vCPUs (AMD EPYC).", "search for the lowest product with the learned potential PET-MAD and D3(BJ) (117 atoms): 523 s on 16 vCPUs (AMD EPYC).", "single points of a molecule or a capped cluster in HSE06-D3(BJ), ωB97M-V, r²SCAN+rVV10, in a triple-zeta basis, in PySCF, 7 runs (2 to 11 atoms): 8 to 82 s each on 8 vCPUs (AMD EPYC, Intel Xeon).", "CCSD(T) of a molecule or a capped cluster in a triple-zeta basis, with MP2 in a quadruple-zeta one, in PySCF, 4 runs (2 to 9 atoms): 7 to 104 s each on 8 vCPUs (AMD EPYC, Intel Xeon).", "CCSD(T) of a molecule or a capped cluster in a triple-zeta basis, with MP2 in a quadruple-zeta one, in PySCF, 3 runs (11 atoms): 148 to 210 s each on 16 vCPUs (AMD EPYC)."]}